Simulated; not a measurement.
{"formula": "La5RuPb3", "space_group": "P6_3/mcm", "property": "surface energy and work function", "of": {"face": "(1 0 -1 0)", "termination": "Pb, with La at 0.65 Å beneath it as cut"}, "method": {"name": "r²SCAN on a slab", "program": "dft", "known_error": "In our r²SCAN tests, work functions were 0.2 eV too low on average and up to 0.7 (37 faces of 16 crystals), and five elements' mean surface energies within 21% of measurement; compounds' are untested."}, "notes": ["The surface stress is rough: in our test on one face of a metal, it went from 0.8 to 1.9 N/m with the mesh and the thickness.", "The cut breaks 17.2 La–Pb (3.44 to 3.50 Å) and 7.2 La–La (4.24 Å) bonds per nm², for the two new faces together.", "The slab is bare and stoichiometric. A learned potential (PET-OMat) chose its cut and starting positions, from which r²SCAN relaxed it, with its middle held. A reconstruction may have been missed, and no other thickness was tried.", "The values leave out spin–orbit coupling."], "structure": {"cell": {"a": 9.715, "c": 7.17}, "sites": [["La", "4d", "1/3", "2/3", 0], ["La", "6g", 0.2296, 0, 0.25], ["Ru", "2b", 0, 0, 0], ["Pb", "6g", 0.5894, 0, 0.25]], "relaxed_in": "r²SCAN", "starting_structure": "a calculated one from the Materials Project", "slab": {"atoms": 36, "thickness_A": 16.8, "surface_cell": {"a": 7.17, "b": 9.72, "gamma": 90.0}}}, "values": {"surface_energy_J_per_m2": 0.86, "work_function_eV": 4.11, "tensile_surface_stress_averaged_over_directions_N_per_m": 0.3, "outer_atoms_move_out_from_slab_middle_A": {"Pb": -0.19}}, "ground_state": {"method": "r²SCAN", "program": "dft", "energy_above_hull_meV_per_atom": 52, "magnetic_order": "none"}, "run_times": {"this_property": ["The learned potential PET-OMat, first guess at the structure, which DFT may not use (18 atoms): 14 s on 4 vCPUs (AMD EPYC).", "The learned potential PET-OMat, screening and relaxations of candidate slabs, 3 runs (at most 112 atoms): from 52 s (1 face) to 7.6 min (12 faces) on 16 vCPUs, summing to 9.9 min.", "r²SCAN relaxation in a fixed cell, 4 runs (cell with vacuum): from 57 s (36 atoms, 16 k-points, 8 steps) to 2.9 min (72 atoms, 12 k-points, 8 steps) on 16 vCPUs, summing to 6.9 min.", "r²SCAN single point, 8 runs: from 16 s (18 atoms, 360 k-points) to 6.3 min (72 atoms, 24 k-points, cell with vacuum) on 16 vCPUs, summing to 14 min.", "Together these used 8.3 vCPU-hours.", "These runs were for 4 cuts of its faces together."]}}